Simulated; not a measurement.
{"formula": "VCr2C", "space_group": "Cmcm", "property": "dilute substitutional solute", "of": {"solute": "Si"}, "method": {"name": "r²SCAN supercell, relaxed in a fixed cell and corrected for its strain", "program": "dft", "known_error": "In pure non-magnetic metals, plain r²SCAN missed 22 measured heats of solution by 0.13 eV on average and up to 0.5, 32 changes of volume by 0.6 Å³ and up to 3.8, with transition metals' the worst, and 18 bindings with a vacancy by 0.07 eV and up to 0.2, and all three heats at saturation were 0.3 to 0.7 eV too high; no compound was checked."}, "notes": ["One atom of Si took the place of one of V or Cr or C in a supercell of 96 atoms that repeats every 10.6 Å, and the atoms were relaxed in the fixed cell. Each of three unlike sites was calculated.", "The remaining notes are on the crystal's structure and ground state.", "r²SCAN puts the magnetic metals Cr, Fe and Co too low in energy beside many of their compounds, so one that has been made can seem unstable, most of all where that element is among its competing phases."], "structure": {"cell": {"a": 2.883, "b": 8.332, "c": 6.569}, "sites": [["V", "4c", 0, 0.0552, 0.25], ["Cr", "8f", 0, 0.3499, 0.0568], ["C", "4c", 0, 0.7604, 0.25]], "relaxed_in": "r²SCAN", "starting_structure": "a calculated one from the Alexandria database"}, "values": {"replaces": "V", "heat_of_solution_from_its_element_eV": 0.11, "chemical_potential_of_the_replaced_atom_for_that_heat_from_its_element_eV": -1.2, "heat_of_solution_at_saturation_eV": 0.75, "change_of_volume_Å3_per_solute_atom": -0.6}, "ground_state": {"method": "r²SCAN", "program": "dft", "energy_above_hull_meV_per_atom": 199, "magnetic_order": "none"}, "notes_on_the_results": {"notes": ["Its heat of solution on V is 0.11 eV, counted from Si (space group Fd-3m). By these energies the host lies above a mixture of other phases, and so can't grow in equilibrium. The conditions that those would set stand in for its growth, with a chemical potential, counted from the element at 0 K, of −1.20 eV for V. The heat would be 0.38 eV on Cr and 1.18 eV on C. At saturation the heat on V is 0.75 eV, with chemical potentials, counted from the elements at 0 K, of −0.64 eV for Si and −1.20 eV for V, in equilibrium with elemental Cr, solid Cr₃C₂ from the Materials Project, solid V₆C₅ from the Materials Project and solid Cr₃Si from the Materials Project. The higher the heat at saturation, the less dissolves. The host lies 199 meV per atom above its competing phases of other formulas, and is taken as level with them for the chemical potentials, which is a convention: setting them by the host and some of those phases could move a heat by many times that much.", "With the Si on V, relaxing moves the nearest atoms: 3 C by 0.13 Å outwards on average; 8 Cr by 0.02 Å inwards. The Si stays on the site, and as nearest neighbours has 3 C at 2.34 to 2.64 Å and 10 Cr at 2.55 to 2.76 Å. By the cell's stress and the host's bulk modulus, each atom of Si would shrink the crystal by 0.6 Å³, or 6% of a mean atom's volume. This state has no moments, and no run started with one on the solute.", "On Cr the Si would change the volume by +0.2 Å³, and has 3 C at 2.12 to 2.44 Å, 4 Cr at 2.38 to 2.48 Å and 2 V at 2.54 Å. On C it would change the volume by +9.5 Å³, and has 6 Cr at 2.22 to 2.32 Å and 3 V at 2.39 to 2.50 Å.", "No site between the atoms was calculated. Each cell was relaxed again after the Si had been pushed 0.3 Å off its place, so that no symmetry could hold it. That gained no more than 0.02 eV. A lower form may still have been missed. Zero-point motion and the entropy of vibrations are left out."]}, "run_times": {"this_property": ["Choice of a supercell: 2 s on 16 vCPUs (Intel Xeon).", "r²SCAN single point, 9 runs: from 28 s (8 atoms, 2,304 k-points) to 4.2 min (96 atoms, 192 k-points) on 16 vCPUs, summing to 20 min.", "r²SCAN relaxation in a fixed cell, 9 runs (96 atoms, 16 k-points): from 41 s (5 steps) to 2.0 min (6 steps) on 16 vCPUs (AMD EPYC), summing to 9.5 min.", "Together these used 8.0 vCPU-hours.", "Its runs, timed or not, include those on the perfect crystal, but not any shared ones behind its elements' energies and its competing phases."]}}